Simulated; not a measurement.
{"formula": "Rb5CmO4", "space_group": "Pmmn", "property": "electric field gradients and quadrupole couplings", "method": {"name": "r²SCAN+rVV10", "program": "dft", "known_error": "In our tests on 74 crystals, none a known magnet or with a U, 83 quadrupole couplings lay typically 10% from the measured ones, but small ones can be far off, and in four salts with nearly degenerate d orbitals Fe's Mössbauer splittings were mostly 1.6 to 3 times too large."}, "notes": ["The gradients are for atoms at rest. Vzz is the tensor's principal value of largest size. A coupling is the size of eQVzz/h, for the isotope's tabulated quadrupole moment Q (Stone, IAEA, INDC(NDS)-0833, 2021). A site's number counts its element's sites in the structure's order.", "Spin–orbit coupling is left out, which can move the gradients at and beside Cm. In our tests it moved some heavy elements' by next to nothing, and Bi's in Bi₂Se₃ by over half.", "The gradients are those of the magnetic state, whose order, uneven filling of the orbitals or slight distortion can give a site a gradient or an asymmetry that the structure's symmetry forbids. Where it makes a site's atoms differ, the largest is given. An NQR line leaves out the hyperfine field of that order, which would split it.", "The remaining notes are on the crystal's structure and ground state.", "Nearly all the compounds of Cm from which the hull is built are copies of like elements' compounds, so a missing competing phase is likelier than usual.", "The gap in r²SCAN+rVV10 is typically 20 to 30% too narrow, by our tests.", "With spin–orbit coupling a gap in r²SCAN+rVV10 is usually too narrow, so it needn't be nearer the real one than the gap without.", "r²SCAN+rVV10 can choose the wrong magnetic order, or give one to a crystal that really has none."], "caution": "Some of these results are doubtful; see the notes after them.", "values": {"sites": {"Rb1": {"Vzz_1e21_V_per_m2": -3.4, "asymmetry": 0.83, "Vzz_axis": "along a", "isotope": "87Rb", "quadrupole_coupling_size_MHz": 11.0, "highest_NQR_line_MHz": 6.08}, "Rb2": {"Vzz_1e21_V_per_m2": 9.15, "asymmetry": 0.53, "Vzz_axis": "at 86° to its shortest bond (to O)", "isotope": "87Rb", "quadrupole_coupling_size_MHz": 29.5, "highest_NQR_line_MHz": 15.4}, "Cm": {"Vzz_1e21_V_per_m2": null}, "O1": {"Vzz_1e21_V_per_m2": 1.91, "asymmetry": 0.33, "isotope": "17O", "quadrupole_coupling_size_MHz": 1.18, "highest_NQR_line_MHz": 0.347}, "O2": {"Vzz_1e21_V_per_m2": -1.09, "asymmetry": 0.73, "isotope": "17O", "quadrupole_coupling_size_MHz": 0.673, "highest_NQR_line_MHz": 0.186}}}, "structure": {"origin_choice": 2, "cell": {"a": 8.479, "b": 8.99, "c": 6.56}, "sites": [["Rb", "2a", 0.25, 0.25, 0.1692], ["Rb", "8g", 0.0145, 0.5614, 0.2598], ["Cm", "2b", 0.25, 0.75, 0.7858], ["O", "4e", 0.25, 0.5413, 0.967], ["O", "4f", 0.5292, 0.25, 0.3922]], "relaxed_in": "r²SCAN+rVV10", "starting_structure": "a guess, made by putting other elements into another crystal's structure, with its cell estimated from like compounds, by learned potentials and a fit to DFT's volumes"}, "ground_state": {"method": "r²SCAN+rVV10", "program": "dft", "energy_above_hull_meV_per_atom": 0, "magnetic_order": "antiferromagnetic", "kind_of_order_is_decided_in_this_method": false}, "notes_on_the_results": {"notes": ["In 10²¹ V/m², Vzz comes out as +20.4 (asymmetry 0.27) at Cm. That isn't given as a value, since the f shell may be partly filled, and this calculation can't be relied on for which of its orbitals are filled.", "Where the asymmetry is near 1, Vzz's sign and axis say little.", "The remaining notes are on the crystal's structure and ground state.", "The magnetic order is undecided, since the lowest states are too close to rank with confidence."]}, "run_times": {"this_property": ["r²SCAN+rVV10 single point with electric field gradients (20 atoms, 72 k-points, spin-polarised): 64 s on 16 vCPUs (Intel Xeon)."]}}